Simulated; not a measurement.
{"formula": "Tl3HoSc2Te6", "space_group": "C2/m", "property": "band gap", "method": {"name": "HSE06, without phonons or spin–orbit coupling", "program": "our DFT code", "known_error": "We have no test on a narrow gap among heavy atoms with 4f electrons in the core, and in our tests on 56 compounds of Tl, Pb or Bi, HSE06 without spin–orbit coupling missed the measured gap by 0.5 eV on average, and was usually too wide."}, "notes": ["Spin–orbit coupling, which is left out, may narrow or close this gap.", "In our tests on 202 insulators with thallium, it took 0.15 eV off the gap in the median, and up to 1.0.", "HSE06's band edges were sought on its k-mesh, at points where the ground state's bands lie at or near their edges, and where its own levels pointed to a narrower gap. So a place that symmetry doesn't fix is usually taken from those bands, and is only rough.", "Real 4f levels can lie within the gap, and absorb light below it.", "The gap with spin–orbit coupling isn't calculated, since our PAW files with 4f electrons in the core are only scalar-relativistic.", "Coordinates of k are in the reciprocal axes of the conventional cell.", "The remaining notes are on the crystal's structure and ground state.", "Ho is calculated as trivalent, with its 4f electrons held in the core, so their moment and levels are left out. Its PAW file is pslibrary's, regenerated with an added f projector that was set by agreement with VASP."], "caution": "The crystal's structure or ground state is in some doubt; see the notes after the results.", "values": {"band_gap_eV": 0.67, "gap_type": "indirect", "valence_top_at": "zone-boundary point k = (0, 0, 0.5)", "conduction_bottom_at": "near k = (0.49, 0.5, −0.21)", "least_direct_gap_eV": 1.17, "least_direct_gap_at": "zone-boundary point k = (0, 0, 0.5)", "band_gap_with_spin_orbit_eV": null}, "structure": {"cell": {"a": 7.416, "b": 12.834, "c": 8.429, "beta": 107.03}, "sites": [["Tl", "2a", 0, 0, 0], ["Tl", "4g", 0, 0.3378, 0], ["Ho", "2d", 0, 0.5, 0.5], ["Sc", "4h", 0, 0.1673, 0.5], ["Te", "4i", 0.2245, 0, 0.7052], ["Te", "8j", 0.2414, 0.3283, 0.709]], "relaxed_in": "r²SCAN+rVV10", "starting_structure": "a calculated one from the Alexandria database"}, "ground_state": {"method": "r²SCAN+rVV10", "program": "our DFT code", "energy_above_hull_meV_per_atom": 4, "band_gap_eV": 0.35, "magnetic_order_without_4f_moments": "none"}, "notes_on_the_results": {"notes": ["The remaining notes are on the crystal's structure and ground state.", "A further run in VASP shows that spin–orbit coupling may open, close or invert a gap in the ground state."]}, "run_times": {"this_property": ["Our DFT code, HSE06 single point with band energies (12 atoms, 45 k-points, bands at 7 k-points): 6.0 min on 16 vCPUs (Intel Xeon)."]}}